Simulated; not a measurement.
{"formula": "Li5La5Si4N12", "space_group": "P-4b2", "property": "point defect", "of": {"defect": "C on N's site", "site": ["N", "4g", 0.2128, 0.7128, 0]}, "method": {"name": "DD-RSH-CAM supercell at one k-point, with the atoms held where r²SCAN left them after a search in PBEsol, and corrected for its size", "program": "VASP 6.6.1, with our DFT code for the band gap and the permittivities, and pydefect 0.10.1 for the correction", "known_error": "Four deep acceptors' levels were 0.4 to 1.2 eV deeper than measured."}, "notes": ["VASP then ran DD-RSH-CAM on four of the defect's structures and on the perfect cell, with the atoms held. Those are the states that were stable in r²SCAN or might become so, and the hybrid hasn't tested any other charge. The valence-band top is the perfect cell's highest level, moved by r²SCAN's step from its k-point to the true top, and the gap of 4.0 eV is DD-RSH-CAM's by our DFT code. DD-RSH-CAM's share of exact exchange falls from 100% at short range to 18% at long range, which is the inverse of the crystal's electronic permittivity, and is half way between at 0.4 Å.", "Each charge's spin was chosen at a k-point that splits degenerate levels, and in PBEsol unless another came close there, so a higher one may be the true one. Only the nearest neighbours are listed, so longer bonds may be left out.", "The remaining notes are on the crystal's structure and ground state.", "The gap in r²SCAN is typically 20 to 30% too narrow, by our tests."], "caution": "Some of these results are doubtful; see the notes after them.", "structure": {"cell": {"a": 11.043, "c": 5.586}, "sites": [["Li", "2c", 0, 0.5, 0], ["Li", "8i", 0.1153, 0.293, 0.1443], ["La", "2d", 0, 0.5, 0.5], ["La", "8i", 0.1178, 0.8773, 0.2672], ["Si", "8i", 0.1105, 0.7323, 0.7628], ["N", "4g", 0.2128, 0.7128, 0], ["N", "4h", 0.1722, 0.6722, 0.5], ["N", "8i", 0.0301, 0.3325, 0.8051], ["N", "8i", 0.1062, 0.8909, 0.734]], "relaxed_in": "r²SCAN", "starting_structure": "a calculated one from the Materials Project"}, "values": {"host_band_gap_eV": 3.99, "stable_charges": [1, 0, -1], "transition_levels": [{"charges": "+1/0", "above_valence_band_eV": 1.23, "below_conduction_band_eV": 2.77}, {"charges": "0/-1", "above_valence_band_eV": 1.76, "below_conduction_band_eV": 2.24}]}, "ground_state": {"method": "r²SCAN", "program": "our DFT code", "energy_above_hull_meV_per_atom": 0, "magnetic_order": "none"}, "notes_on_the_results": {"notes": ["Charges from +1 to −1 were calculated, in a supercell of 104 atoms whose images lie 11.2 Å apart. There, at one mean-value k-point, away from Γ, VASP relaxed twelve defect structures with PBEsol, and then, with r²SCAN, the best at each charge that the defect held. A relaxation stops, often at its first step in the second functional, once it is predicted to gain under 4 meV more in the first or 8 meV in the second, and that gain is counted. One that runs out of steps may have up to 50 meV left. The size correction (after Kumagai and Oba) uses a static permittivity of 17.3 to 18.5 by axis. Of three sites it is on the one that is lowest at a charge of −1, by 0.07 and 0.07 eV in PBEsol. Its other charges were started only there, and on another site its levels may differ. Of the four sites that N has, only three were calculated.", "As the Fermi level rises through the gap, the defect's charge goes from +1 to 0, then −1. (+1/0) lies 1.23 eV above the valence-band top and 2.77 eV below the conduction-band bottom. (0/−1) lies 1.76 eV above the valence-band top and 2.24 eV below the conduction-band bottom.", "Counting from the valence-band top, the study from r²SCAN's energies, in HSE06's gap of 3.5 eV, has (+1/0) at 0.99 eV; (0/−1) at 1.53 eV. That puts (+1/0) 2.55 eV and (0/−1) 2.01 eV below HSE06's conduction-band bottom.", "At a charge of −1, it has 2 Si at 1.79 Å, 2 Li at 2.23 Å and 2 La at 2.55 Å, where N had 2 Si at 1.75 Å, 2 Li at 2.24 Å and 2 La at 2.57 Å. At a charge of 0, with one unpaired electron and 53% of the atoms' spin on one C, it has 2 Si at 1.84 Å, 2 Li at 2.23 Å and 2 La at 2.58 Å, where N had 2 Si at 1.75 Å, 2 Li at 2.24 Å and 2 La at 2.57 Å. At a charge of +1, with two unpaired electrons and 49% of the atoms' spin on one C, it has 2 Si at 1.84 Å, 2 Li at 2.46 Å and 2 La at 2.66 Å, where N had 2 Si at 1.75 Å, 2 Li at 2.24 Å and 2 La at 2.57 Å.", "Much of the conduction-band bottom lies on La, whose 4f levels r²SCAN misplaces, so the defect's levels are less sure than usual."]}, "run_times": {"this_property": ["Our DFT code, r²SCAN DFPT permittivity and Born charges with their ground state (52 atoms, 24 k-points, further k-points of its own for the field's response): 54 s on 16 vCPUs (Intel Xeon).", "Our DFT code, RPA@r²SCAN dielectric matrix at one q-point with its ground state (52 atoms, 2 k-points, 2,841 empty bands, 100 eV screening cutoff): 7.3 min on 16 vCPUs (Intel Xeon).", "Our DFT code, DD-RSH-CAM single point (52 atoms, 12 k-points): 3.2 min on 32 vCPUs (Intel Xeon).", "Our DFT code, DD-RSH-CAM's screened stand-in single point with band energies (52 atoms, 12 k-points, bands at 2 k-points): 6.7 min on 32 vCPUs (Intel Xeon).", "Our DFT code, r²SCAN single point (52 atoms, 12 k-points): 20 s on 4 vCPUs (Intel Xeon).", "Our DFT code, HSE06 single point with band energies (52 atoms, 12 k-points, bands at 2 k-points): 3.7 min on 32 vCPUs (Intel Xeon).", "Our DFT code, r²SCAN single point with band energies (52 atoms, 32 k-points, bands at 4 k-points): 20 s on 16 vCPUs (Intel Xeon).", "Our DFT code, r²SCAN DFPT Γ-point phonons, permittivity and Born charges with their ground state (52 atoms, 24 k-points, further k-points of its own for the field's response): 1.8 min on 16 vCPUs (AMD EPYC).", "pydefect, finite-size charge corrections, 20 runs: 2 to 8 s each on 4 vCPUs (AMD EPYC), summing to 64 s.", "Its runs, timed or not, include those on the perfect crystal, and the semilocal search for the defect's structures."]}}